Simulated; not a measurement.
{"material": "amorphous SiO₂/largely crystalline HfO₂ with an oxide layer of 50% Ho and 50% Lu", "family": "dipole layers between amorphous silica and largely crystalline hafnia", "design": {"dopant": "Lu", "codopant": "Ho", "share": 50}, "added_cations_1e14_per_cm2": {"Ho": 3.63, "Lu": 3.63}, "method": "Learned potentials made this structure. NEP89 quenched the two films, and PET-MAD relaxed them, and then, with every mass set to 25 u, melted the middle of the stack at 5000 K, held it at 3200 K for 4.5 ps, cooled it to 1400 K in 9 ps and then to 100 K, and relaxed it. r²SCAN in our DFT code at 500 eV (PAW, Γ point, dipole correction) then relaxed it for up to 12 steps, towards 0.12 eV/Å. Atoms tagged 0 stayed where the potentials put them, and those tagged 2 moved as one body. The undoped stacks' and crystalline oxides' values were calculated beforehand in our DFT code, with the same PAW files. A threshold shift is the vacuum step of a blank, which is the same stack with a layer of HfO₂, less this stack's. The learned potential is poor for open 4f shells, so it melted Y in place of Ho, and only the DFT relaxation tells the two apart. There Ho is trivalent, with its 4f electrons held in the core, so their levels are left out of the gap.", "check_against_measurements": "This method missed its check: for six elements, differences between mean shifts were 0.32 V off, where 0.25 was allowed and predicting no change gives 0.44. That supports a large change's direction, and not its size. The other quantities are unchecked. No measured shift was compared for Ho. No measured shift was compared for Lu.", "limits": "There is no silicon channel, gate metal or fixed charge, and the layer was put at the interface by hand. The potentials have no explicit long-range electrostatics. PET-MAD's energies favour large dipoles more than r²SCAN's do, so it probably exaggerates differences between layers. The slab's free faces can set its gap. The melt's height is fixed by an assumed volume for each oxide, which the added thickness mostly repeats.", "note": "This is one small glass. Its step scatters from glass to glass by 0.6 to 1.2 V, depending on the layer, so only the mean of many is a prediction. A state's shares are as our DFT code divides it among the atoms, and another division would give other shares.", "caution": "Some of these results are doubtful; see the notes after them.", "zero_of_the_shifts": "The blank only adds HfO₂ to HfO₂, which should shift nothing, yet its vacuum step lies 0.26 ± 0.05 V from that of the stack with no layer, for an unknown cause. So the zero of these shifts is unsure by about that much, and those from the blank were mostly more negative than the measured ones. This layer's mean shift is negative from the blank and positive from the stack with no layer, so the calculation doesn't show which way it moves a threshold.", "threshold_shift_of_all_cells_V": {"mean": -0.219, "standard_error": 0.072, "cells": 128, "mean_from_the_stack_with_no_layer": 0.046}, "r2SCAN": {"vacuum_step_hafnia_less_silica_eV": -1.339, "slab_gap_eV": 4.039, "highest_filled_state_shares": {"O": 0.89, "Si": 0.01, "Hf": 0.03, "Ho": 0.01, "Lu": 0.07}, "lowest_empty_state_shares": {"O": 0.48, "Si": 0.0, "Hf": 0.51, "Ho": 0.0, "Lu": 0.0}, "threshold_shift_V": 0.312, "largest_force_left_eV_per_angstrom": 0.103, "dopants": {"Ho": {"effective_coordination_number": 6.08, "oxygen_bond_angstrom": 2.335, "share_of_its_oxygens_on_Si": 0.45, "share_of_its_oxygens_on_Hf": 0.5}, "Lu": {"effective_coordination_number": 5.12, "oxygen_bond_angstrom": 2.214, "share_of_its_oxygens_on_Si": 0.53, "share_of_its_oxygens_on_Hf": 0.42}}, "Si_O_Si_bridges": 42, "oxygens_on_one_Si": 12, "O_O_bonds": 0}, "structure_from_the_learned_potentials": {"cell_angstrom": [10.5, 10.5, 29.0], "elements": "O Si O Si O O O O O O Si O Si O O O O Si O Si O O O Si O O Si O O O O Si Si Si O O Si O Si O O O O O O O Si Si Si O Si O Si Si O Si O O O O Si O Si Si O O O O O O Si O O Hf O O O O O O O Hf O O Hf O O Hf Hf Hf Hf O O O O O Hf O O O O O Hf O Hf Hf Hf O Hf O Hf Hf O O O Hf O Hf Hf O O O O Hf O O O O O O Hf O O Hf O O Hf O O Hf Hf O O O O Ho Ho O O O Ho O O Ho O O O Lu Lu Lu Lu O O O", "tags": "10001100010110110101101110011001111100011100111000100111100001000000010011211212221112221112221121211221212112211211211221221222211222112112221111111111111111111111", "positions_angstrom": [[1.237, 3.609, 9.8], [8.499, 0.38, 6.419], [6.005, 5.307, 8.012], [9.253, 5.872, 6.954], [4.738, 2.082, 11.471], [7.022, 3.641, 9.81], [2.183, 1.842, 8.2], [8.112, 10.235, 7.863], [0.698, 2.908, 6.28], [4.987, 9.841, 11.366], [9.8, 2.844, 7.127], [8.06, 5.92, 10.715], [1.002, 2.084, 9.324], [5.594, 0.103, 7.393], [9.273, 2.026, 15.429], [6.787, 0.932, 12.506], [1.512, 9.627, 7.869], [4.79, 8.626, 10.235], [10.091, 1.973, 8.463], [9.188, 6.766, 9.842], [4.547, 4.449, 9.842], [7.318, 10.379, 5.407], [6.562, 0.891, 9.818], [4.04, 5.654, 10.779], [7.494, 8.74, 12.372], [7.854, 5.862, 6.122], [1.434, 7.113, 6.105], [9.799, 10.233, 12.24], [3.216, 8.648, 9.71], [1.994, 0.681, 5.84], [9.397, 4.352, 7.493], [9.074, 8.746, 12.044], [0.691, 0.702, 12.197], [2.411, 4.92, 13.14], [9.583, 7.526, 13.022], [4.895, 7.068, 10.845], [5.011, 2.874, 6.204], [5.503, 6.865, 5.904], [4.252, 7.87, 5.912], [6.042, 8.938, 9.228], [1.963, 10.45, 12.816], [0.95, 1.121, 10.631], [9.069, 6.907, 8.218], [4.816, 9.271, 5.196], [9.302, 8.246, 10.49], [1.926, 7.322, 16.19], [7.589, 4.347, 11.156], [2.5, 8.381, 8.26], [2.096, 2.129, 6.596], [8.59, 2.023, 6.397], [2.859, 10.349, 14.209], [5.71, 4.23, 5.623], [5.738, 3.947, 8.888], [1.21, 5.021, 10.548], [8.719, 3.445, 11.831], [5.742, 0.885, 11.236], [0.015, 5.912, 10.043], [1.685, 7.072, 7.725], [0.053, 6.23, 5.986], [9.991, 10.393, 6.113], [1.025, 9.971, 6.339], [2.531, 5.935, 10.271], [6.66, 10.376, 8.575], [6.28, 5.552, 6.411], [3.852, 8.416, 7.379], [5.303, 1.534, 5.322], [3.381, 3.003, 6.17], [5.571, 2.79, 7.749], [1.128, 8.597, 5.51], [0.262, 1.908, 13.193], [5.718, 0.02, 5.77], [2.946, 6.941, 5.419], [10.24, 10.496, 17.84], [7.524, 1.485, 16.203], [6.458, 9.153, 21.984], [7.921, 5.905, 15.029], [3.654, 8.938, 14.103], [6.456, 3.906, 21.985], [10.375, 4.818, 18.454], [8.208, 3.58, 23.796], [8.208, 8.831, 23.797], [4.706, 5.02, 22.279], [1.193, 7.799, 18.574], [1.263, 10.218, 20.234], [10.158, 0.937, 19.563], [9.957, 9.154, 21.981], [1.214, 1.138, 23.744], [8.206, 10.269, 22.271], [8.566, 4.277, 18.588], [2.901, 0.979, 19.583], [6.6, 4.729, 16.017], [9.96, 1.179, 21.79], [4.708, 1.138, 23.743], [2.954, 3.907, 21.986], [1.277, 2.086, 19.203], [8.173, 10.494, 20.153], [4.708, 10.268, 22.272], [8.529, 2.366, 19.389], [1.205, 3.578, 23.804], [9.898, 8.195, 16.139], [4.413, 7.727, 19.406], [6.457, 6.43, 21.794], [2.956, 7.684, 23.375], [7.821, 5.214, 20.121], [2.956, 2.431, 23.371], [3.847, 4.274, 18.657], [9.957, 2.433, 23.372], [6.062, 7.616, 14.351], [0.989, 9.17, 16.998], [1.202, 8.831, 23.798], [1.207, 5.018, 22.278], [1.281, 5.716, 17.443], [6.7, 2.717, 14.823], [2.959, 1.184, 21.784], [7.294, 10.187, 15.346], [2.572, 7.544, 19.95], [4.703, 3.578, 23.799], [6.278, 6.37, 19.311], [5.088, 9.336, 18.241], [9.96, 3.903, 21.985], [8.2, 1.141, 23.741], [2.403, 5.665, 19.286], [1.213, 6.39, 23.747], [1.206, 10.27, 22.27], [4.997, 5.01, 14.937], [2.962, 6.434, 21.791], [2.955, 9.158, 21.989], [9.956, 6.43, 21.794], [8.209, 6.39, 23.749], [7.271, 3.244, 17.31], [6.747, 1.243, 19.7], [6.455, 1.18, 21.785], [4.708, 8.828, 23.797], [6.458, 7.682, 23.376], [7.615, 5.876, 17.609], [6.422, 0.521, 17.858], [9.957, 7.686, 23.373], [5.258, 5.3, 17.691], [6.804, 8.184, 18.557], [6.455, 2.433, 23.369], [8.209, 5.02, 22.276], [4.707, 6.387, 23.753], [4.902, 0.021, 20.115], [4.854, 5.12, 20.211], [4.083, 0.947, 14.214], [4.835, 3.072, 13.444], [5.808, 9.69, 13.749], [2.588, 3.57, 14.005], [6.498, 4.705, 12.308], [2.503, 4.176, 17.116], [7.561, 7.97, 16.336], [3.064, 10.017, 18.183], [1.128, 4.768, 12.149], [0.911, 2.859, 15.309], [4.308, 2.413, 19.123], [5.062, 8.384, 16.562], [3.824, 4.972, 12.263], [7.344, 6.602, 13.08], [0.281, 6.822, 14.672], [8.575, 1.946, 13.246], [4.016, 7.092, 15.141], [0.354, 4.945, 15.669], [2.277, 6.327, 13.87], [1.799, 10.414, 15.481]]}, "structure_after_r2SCAN": {"cell_angstrom": [10.5, 10.5, 29.0], "elements": "O Si O Si O O O O O O Si O Si O O O O Si O Si O O O Si O O Si O O O O Si Si Si O O Si O Si O O O O O O O Si Si Si O Si O Si Si O Si O O O O Si O Si Si O O O O O O Si O O Hf O O O O O O O Hf O O Hf O O Hf Hf Hf Hf O O O O O Hf O O O O O Hf O Hf Hf Hf O Hf O Hf Hf O O O Hf O Hf Hf O O O O Hf O O O O O O Hf O O Hf O O Hf O O Hf Hf O O O O Ho Ho O O O Ho O O Ho O O O Lu Lu Lu Lu O O O", "tags": "10001100010110110101101110011001111100011100111000100111100001000000010011211212221112221112221121211221212112211211211221221222211222112112221111111111111111111111", "positions_angstrom": [[1.22, 3.671, 9.698], [8.499, 0.38, 6.419], [6.005, 5.307, 8.012], [9.253, 5.872, 6.954], [4.695, 2.091, 11.368], [7.045, 3.63, 9.768], [2.183, 1.842, 8.2], [8.112, 10.235, 7.863], [0.698, 2.908, 6.28], [4.992, 9.853, 11.34], [9.8, 2.844, 7.127], [8.087, 5.916, 10.669], [1.004, 2.12, 9.302], [5.594, 0.103, 7.393], [9.351, 2.062, 15.393], [6.742, 1.002, 12.467], [1.512, 9.627, 7.869], [4.796, 8.631, 10.222], [10.091, 1.973, 8.463], [9.212, 6.796, 9.827], [4.535, 4.451, 9.803], [7.318, 10.379, 5.407], [6.573, 0.899, 9.8], [4.06, 5.658, 10.745], [7.495, 8.801, 12.274], [7.854, 5.862, 6.122], [1.434, 7.113, 6.105], [9.807, 10.282, 12.179], [3.22, 8.648, 9.707], [1.994, 0.681, 5.84], [9.397, 4.352, 7.493], [9.07, 8.802, 11.962], [0.726, 0.719, 12.157], [2.479, 4.856, 13.068], [9.589, 7.571, 12.911], [4.921, 7.068, 10.823], [5.011, 2.874, 6.204], [5.503, 6.865, 5.904], [4.252, 7.87, 5.912], [6.045, 8.936, 9.214], [1.995, 10.422, 12.718], [0.978, 1.176, 10.611], [9.069, 6.907, 8.218], [4.816, 9.271, 5.196], [9.296, 8.3, 10.414], [1.994, 7.292, 16.028], [7.642, 4.325, 11.098], [2.5, 8.381, 8.26], [2.096, 2.129, 6.596], [8.59, 2.023, 6.397], [2.93, 10.296, 14.078], [5.71, 4.23, 5.623], [5.738, 3.947, 8.888], [1.232, 5.041, 10.515], [8.787, 3.431, 11.756], [5.715, 0.899, 11.189], [0.052, 5.986, 10.081], [1.685, 7.072, 7.725], [0.053, 6.23, 5.986], [9.991, 10.393, 6.113], [1.025, 9.971, 6.339], [2.553, 5.958, 10.256], [6.66, 10.376, 8.575], [6.28, 5.552, 6.411], [3.852, 8.416, 7.379], [5.303, 1.534, 5.322], [3.381, 3.003, 6.17], [5.571, 2.79, 7.749], [1.128, 8.597, 5.51], [0.316, 1.905, 13.175], [5.718, 0.02, 5.77], [2.946, 6.941, 5.419], [10.276, 10.427, 17.614], [7.605, 1.453, 16.096], [6.556, 9.081, 21.736], [8.0, 5.866, 14.851], [3.722, 8.889, 13.928], [6.553, 3.834, 21.737], [10.456, 4.787, 18.282], [8.306, 3.508, 23.548], [8.306, 8.76, 23.549], [4.804, 4.949, 22.031], [1.246, 7.717, 18.407], [1.348, 10.143, 19.999], [10.253, 0.862, 19.326], [10.054, 9.082, 21.732], [1.312, 1.066, 23.496], [8.304, 10.197, 22.023], [8.648, 4.223, 18.358], [2.991, 0.912, 19.348], [6.672, 4.664, 15.813], [10.058, 1.108, 21.542], [4.806, 1.066, 23.495], [3.052, 3.836, 21.738], [1.361, 2.001, 18.947], [8.255, 10.442, 19.916], [4.806, 10.196, 22.024], [8.664, 2.3, 19.132], [1.303, 3.506, 23.556], [9.954, 8.118, 15.979], [4.545, 7.66, 19.229], [6.555, 6.359, 21.546], [3.054, 7.612, 23.127], [7.921, 5.12, 19.897], [3.054, 2.359, 23.123], [3.946, 4.234, 18.388], [10.055, 2.362, 23.124], [6.136, 7.612, 14.242], [1.06, 9.094, 16.837], [1.3, 8.759, 23.55], [1.305, 4.947, 22.03], [1.356, 5.686, 17.279], [6.799, 2.706, 14.694], [3.057, 1.112, 21.535], [7.405, 10.182, 15.19], [2.69, 7.526, 19.735], [4.8, 3.506, 23.551], [6.376, 6.304, 19.09], [5.204, 9.281, 18.064], [10.058, 3.831, 21.737], [8.298, 1.069, 23.493], [2.552, 5.641, 19.039], [1.311, 6.319, 23.499], [1.303, 10.198, 22.022], [5.07, 4.967, 14.758], [3.059, 6.362, 21.543], [3.053, 9.087, 21.741], [10.054, 6.358, 21.546], [8.306, 6.318, 23.501], [7.193, 3.18, 17.221], [6.866, 1.232, 19.479], [6.553, 1.109, 21.537], [4.806, 8.756, 23.549], [6.556, 7.61, 23.128], [7.698, 5.8, 17.402], [6.509, 0.453, 17.681], [10.055, 7.614, 23.125], [5.304, 5.331, 17.43], [6.908, 8.11, 18.307], [6.553, 2.361, 23.121], [8.307, 4.948, 22.028], [4.805, 6.316, 23.505], [4.988, -0.017, 19.894], [4.969, 5.02, 19.958], [4.152, 0.895, 14.107], [4.9, 3.006, 13.341], [5.866, 9.693, 13.682], [2.668, 3.51, 13.928], [6.546, 4.659, 12.241], [2.528, 4.098, 16.912], [7.656, 7.903, 16.153], [3.135, 9.868, 18.03], [1.175, 4.701, 12.102], [0.996, 2.867, 15.239], [4.348, 2.358, 18.854], [5.12, 8.42, 16.356], [3.884, 4.924, 12.199], [7.37, 6.597, 12.948], [0.32, 6.778, 14.496], [8.611, 1.936, 13.182], [4.091, 7.061, 14.999], [0.403, 4.915, 15.507], [2.341, 6.282, 13.755], [1.893, 10.328, 15.359]]}, "notes_on_the_results": {"known_limit": "Where our DFT code holds a lanthanide's 4f shell in the core, it uses pslibrary's PAW files with an added f projector. That projector was set by agreement with VASP, so a repeat in VASP isn't wholly independent. "}, "run_times": ["melt and quench of 2 cells with the learned potential PET-MAD, 64 runs (164 atoms): 3,390 to 8,119 s each on 4 vCPUs (AMD EPYC).", "r²SCAN relaxation in our DFT code, 128 runs (164 atoms): 139 to 1,400 s each on 16 vCPUs (AMD EPYC, Intel Xeon).", "HSE06 single point in our DFT code, 4 runs (164 atoms): 642 to 1,086 s each on 16 vCPUs (AMD EPYC, Intel Xeon)."]}